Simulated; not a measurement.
{"formula": "Sr6P3F", "space_group": "Cmc2_1", "property": "electric field gradients and quadrupole couplings", "method": {"name": "r²SCAN+rVV10", "program": "dft", "known_error": "In our tests on 74 crystals, none a known magnet or with a U, 83 quadrupole couplings lay typically 10% from the measured ones, but small ones can be far off, and in four salts with nearly degenerate d orbitals Fe's Mössbauer splittings were mostly 1.6 to 3 times too large."}, "notes": ["The gradients are for atoms at rest. Vzz is the tensor's principal value of largest size. A coupling is the size of eQVzz/h, for the isotope's tabulated quadrupole moment Q (Stone, IAEA, INDC(NDS)-0833, 2021). A site's number counts its element's sites in the structure's order.", "The gradients are those of the magnetic state, whose order, uneven filling of the orbitals or slight distortion can give a site a gradient or an asymmetry that the structure's symmetry forbids. Where it makes a site's atoms differ, the largest is given. An NQR line leaves out the hyperfine field of that order, which would split it.", "The remaining notes are on the crystal's structure and ground state.", "r²SCAN+rVV10 can give a metal moments that are too large, or that the real one lacks, and can choose the wrong order."], "caution": "Some of these results are doubtful; see the notes after them.", "values": {"sites": {"Sr1": {"Vzz_1e21_V_per_m2": 6.55, "asymmetry": 0.33, "Vzz_axis": "at 29° to its shortest bond (to F)", "isotope": "87Sr", "quadrupole_coupling_size_MHz": 48.3, "highest_NQR_line_MHz": 7.98}, "Sr2": {"Vzz_1e21_V_per_m2": 3.7, "asymmetry": 0.83, "Vzz_axis": "along a", "isotope": "87Sr", "quadrupole_coupling_size_MHz": 27.3, "highest_NQR_line_MHz": 4.28}, "Sr3": {"Vzz_1e21_V_per_m2": -5.18, "asymmetry": 0.48, "Vzz_axis": "at 68° to its shortest bond (to F)", "isotope": "87Sr", "quadrupole_coupling_size_MHz": 38.2, "highest_NQR_line_MHz": 6.24}, "Sr4": {"Vzz_1e21_V_per_m2": -3.48, "asymmetry": 0.39, "Vzz_axis": "at 27° to its shortest bond (to P)", "isotope": "87Sr", "quadrupole_coupling_size_MHz": 25.7, "highest_NQR_line_MHz": 4.23}, "P1": {"Vzz_1e21_V_per_m2": -1.71, "asymmetry": 0.34}, "P2": {"Vzz_1e21_V_per_m2": 2.15, "asymmetry": 0.83}, "F": {"Vzz_1e21_V_per_m2": -0.46, "asymmetry": 0.24}}}, "structure": {"cell": {"a": 11.817, "b": 14.739, "c": 7.155}, "sites": [["Sr", "4a", 0, 0.041, -0.0035], ["Sr", "4a", 0, 0.2213, 0.5], ["Sr", "8b", 0.1601, 0.2698, 0.0145], ["Sr", "8b", 0.1625, 0.4786, 0.5179], ["P", "4a", 0, 0.3878, 0.2371], ["P", "8b", 0.1758, 0.1077, 0.294], ["F", "4a", 0, 0.1928, 0.8528]], "relaxed_in": "r²SCAN+rVV10", "starting_structure": "a calculated one from the Alexandria database"}, "ground_state": {"method": "r²SCAN+rVV10", "program": "dft", "energy_above_hull_meV_per_atom": 103, "magnetic_order": "ferromagnetic", "kind_of_order_is_decided_in_this_method": false}, "notes_on_the_results": {"notes": ["At P1, P2 and F, a coarser mesh of k-points may change the gradient by up to a quarter, or by 0.04 × 10²¹ V/m² where it is small.", "Where the asymmetry is near 1, Vzz's sign and axis say little.", "The remaining notes are on the crystal's structure and ground state.", "The magnetic order is undecided, since the lowest states are too close to rank with confidence."]}, "run_times": {"this_property": ["r²SCAN+rVV10 single point with electric field gradients, 2 runs (20 atoms, spin-polarised): 2.4 min (180 k-points) and 2.6 min (336 k-points) on 16 vCPUs (AMD EPYC)."]}}